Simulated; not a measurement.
{"formula": "Cs2Ce2PaS6", "space_group": "C2/m", "property": "magnetic ordering temperature, exchange couplings and magnons", "method": {"name": "r²SCAN linear response, with a classical Monte Carlo", "program": "The DFT code and UppASD 6.0.2", "known_error": "Our tests had too few crystals with such spins to give its error."}, "notes": ["These values belong to the calculated collinear order, which may well not be the real one, and another order would have others.", "Because of the f moments of Ce and Pa, none of the figures below is given as a value.", "The spins are turned slightly, with all the electrons free to relax, and the energy is mapped on E = −Σ J e·e over pairs of unit vectors, so a positive J favours parallel spins.", "The response is on a k-mesh of 100 points, with 122 empty bands and a smearing of 0.05 eV.", "The Curie–Weiss temperature is much rougher than an ordering temperature, and can have the wrong sign where couplings compete.", "With the same couplings, quantum spins S would have mean-field and Curie–Weiss temperatures (S + 1)/S times as large as these classical ones.", "The remaining notes are on the crystal's structure and ground state.", "Few compounds of Pa have been made, so a missing competing phase is likelier than usual.", "r²SCAN leaves the 4f electron of trivalent Ce at the Fermi level, which can make an insulator a metal. A partly filled 4f shell has several states in r²SCAN, and a calculation can end in one that is up to 0.1 eV per atom above the lowest.", "A partly filled 5f shell has several states in r²SCAN, and a calculation can end in one that is up to 0.1 eV per atom above the lowest, with another gap and another ranking of the magnetic orders.", "r²SCAN puts the filled 5f levels of protactinium too high and the empty ones too low, so the real gap may be much wider than r²SCAN's.", "With spin–orbit coupling a gap in r²SCAN+rVV10 is usually too narrow, so it needn't be nearer the real one than the gap without.", "r²SCAN+rVV10 can choose the wrong magnetic order, or give one to a crystal that really has none."], "caution": "Some of these results are doubtful; see the notes after them.", "values": {"curie_temperature_K": null}, "structure": {"cell": {"a": 7.258, "b": 12.505, "c": 8.497, "beta": 106.83}, "sites": [["Cs", "4g", 0, 0.1698, 0], ["Ce", "4h", 0, 0.3341, 0.5], ["Pa", "2c", 0, 0, 0.5], ["S", "4i", 0.2567, 0, 0.3186], ["S", "8j", 0.2211, 0.1614, 0.681]], "relaxed_in": "r²SCAN+rVV10", "starting_structure": "a calculated one from the Alexandria database"}, "ground_state": {"method": "r²SCAN+rVV10", "program": "dft", "energy_above_hull_meV_per_atom": 26, "magnetic_order": "ferromagnetic", "kind_of_order_is_decided_in_this_method": false}, "notes_on_the_results": {"notes": ["In this calculation it is an insulator. Its spins are Ce 1.01 and Pa 0.98 μB, with what they induce around them. Spin–orbit coupling is left out, and the functional describes the f moments of Ce and Pa badly, so what follows may be far from the truth.", "The chief couplings in meV, each with the first atom's number of such neighbours: Ce–Ce +0.21 (1 at 4.15 Å), +0.15 (2 at 4.19 Å), +0.03 (4 at 7.23 Å); Ce–Pa +0.13 (2 at 4.18 Å), +0.06 (1 at 4.18 Å); Pa–Pa +0.41 (4 at 7.23 Å), +0.27 (2 at 7.26 Å), +0.02 (2 at 8.50 Å).", "All of one atom's couplings add up to: Ce +0.95, Pa +2.74 meV. The model fades them out between 7 and 14 Å, and each sum is of the faded ones, though the chief couplings are given whole.", "In the model this order is stable against every small turn, so no spiral, canting or other order lies lower.", "In a classical Monte Carlo (UppASD) it orders at 5.2 K, against 8.8 K in mean field. In one direction its order has next to no stiffness, since its layers or chains are hardly coupled or since couplings cancel, and a lone layer or chain of such spins never quite orders. So the Monte Carlo's figure is only an estimate: the temperature at which the order spreads across the finite sample that was simulated, or across one of its layers. Whether and where the real crystal orders would depend on its anisotropy and on quantum fluctuations, which are left out. The Curie–Weiss temperature is +5.9 K for these classical spins.", "Magnons, by UppASD's linear spin-wave theory without anisotropy: their band is 8.0 meV wide, and the stiffness D of ħω = Dq² is 8.3 meV Å², the geometric mean of three principal values that run from 0.85 to 27. That is an exchange stiffness A of 0.03 pJ/m.", "In our tests this response put near neighbours' couplings up to about 4 meV too far in favour of the order that it started from. With couplings as weak as these, that can decide whether the order is stable, and raise its temperature and its magnons' energies and speeds.", "The remaining notes are on the crystal's structure and ground state.", "The ground state's moments on protactinium are the spins alone, without the orbital moments that spin–orbit coupling brings. The real moments on protactinium, and their order, may be quite different, or they may vanish.", "The magnetic order is undecided, since the lowest states are too close to rank with confidence.", "The magnetic order is in doubt, since the runs that ranked the orders may have filled the orbitals differently."]}, "run_times": {"this_property": ["r²SCAN single point (11 atoms, 45 k-points, spin-polarised, light settings): 31 s on 4 vCPUs (AMD EPYC).", "r²SCAN single point with exchange couplings (11 atoms, 100 k-points, spin-polarised): 11 min on 16 vCPUs (Intel Xeon).", "UppASD, classical Heisenberg Monte Carlo temperature scan with the model's ground state and spin waves (3 spins and 135 couplings per cell, supercells of some thousands of spins): 50 s on 16 vCPUs (AMD EPYC).", "Together these used 3.2 vCPU-hours."]}}